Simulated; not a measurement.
{"formula": "Mg2Ta2O7", "space_group": "P-1", "property": "spin–orbit splittings at the band edges", "method": {"name": "r²SCAN with spin–orbit coupling", "program": "dft", "known_error": "In our tests on 11 semiconductors with no atom heavier than tellurium, r²SCAN's split-off energies were typically 5% under the measured ones (in Carrier and Wei, arXiv:cond-mat/0403409), while its gaps are usually too narrow, and its spin splittings have had only one test against measurement (Sakano et al., arXiv:1205.3005)."}, "notes": ["The bands, and so the gap, were made self-consistent with spin–orbit coupling, with no atom moved.", "The crystal has an inversion, which with time reversal keeps every level twofold, so no band's spins are split.", "Coordinates of k are in the reciprocal axes of the conventional cell.", "The remaining notes are on the crystal's structure and ground state.", "In a wide-gap oxide of Ti, V, Nb, Ta, Mo or W, the gap in r²SCAN is typically 0 to 15% below the measured edge of absorption, by our tests."], "values": {"r²SCAN_gap_without_the_coupling_eV": 4.48, "r²SCAN_gap_with_the_coupling_eV": 4.47, "valence_top_at": "near k = (0.02, 0.27, 0.17)", "conduction_bottom_at": "zone-boundary point k = (0, 0.5, −0.5)", "valence_spin_splitting_meV": 0, "valence_spin_splitting_coefficient_α_eV_Å": 0, "conduction_spin_splitting_meV": 0, "conduction_spin_splitting_coefficient_α_eV_Å": 0}, "structure": {"cell": {"a": 5.26, "b": 5.095, "c": 5.429, "alpha": 102.3, "beta": 101.92, "gamma": 92.88}, "sites": [["Mg", "2i", 0.034, 0.3414, 0.252], ["Ta", "2i", 0.4194, 0.2073, 0.8087], ["O", "1f", 0.5, 0, 0.5], ["O", "2i", 0.1254, 0.3201, 0.6163], ["O", "2i", 0.2594, 0.9268, 0.9398], ["O", "2i", 0.3279, 0.4743, 0.1276]], "relaxed_in": "r²SCAN", "starting_structure": "a guess, made by putting other elements into another crystal's structure, and relaxing or resizing it with learned potentials"}, "ground_state": {"method": "r²SCAN", "program": "dft", "energy_above_hull_meV_per_atom": 41, "magnetic_order": "none"}, "notes_on_the_results": {"notes": ["Without the coupling, neither edge is a threefold level that lies clear of the other bands, so no split-off energy is given.", "The remaining notes are on the crystal's structure and ground state.", "The crystal's relaxation began in space group P-1 with 22 atoms in the primitive cell, and ended within 0.03 Å of a smaller cell in that group."]}, "run_times": {"this_property": ["r²SCAN+SOC single point with band energies (11 atoms, 75 k-points, with a search for the band edges over many further k-points): 10 s on 16 vCPUs (AMD EPYC)."]}}